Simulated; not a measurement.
{"formula": "TlAs4O6Br", "space_group": "P6/mmm", "property": "orbital make-up of the electronic states", "method": {"name": "r²SCAN+rVV10, with Löwdin's projections of the states", "program": "our DFT code", "known_error": "In our tests on 61 crystals, our DFT code and VASP agreed within 0.05 eV on a centre and 1 point on a share nine times in ten, but another choice of orbitals often changes a share by 10 to 60% of itself, and typically moves a centre by 0.1 eV, or by 0.3 for an early metal's d and 0.7 for a metal's p."}, "notes": ["Our DFT code projects the states on free atoms' orbitals, made orthogonal by Löwdin's method, and our own script averages over energy, so counts and shares are approximate.", "A shell's centre is the mean energy of the middle 80% of its filled states, over all its element's atoms, and its marks are the means around their 10% and 90% points. Its count includes its share of the bonds, so a formally empty shell has one too.", "What a shell has below the lowest energy that is counted, as in the 2s bands of N, O and F, is left out, so its count can be short.", "Energies are from the valence-band top, and states are counted down to −12 eV, or −17 for Tl 6s and As 4s. A shell may have gaps between its marks, so its centre is a mean and needn't be a level. Weight in a distant band can pull a mark far out, and the centre too.", "The shares of the highest filled and the lowest empty state are means over any states that are degenerate with them. Those within 0.3 eV can differ, since a flatter band nearby can outweigh that state.", "The rest of the states lies in shells that aren't named, such as most elements' outer s, or in no orbital, as between the atoms.", "These states are calculated without spin–orbit coupling, which would split Br 4p and Tl 6p.", "The remaining notes are on the crystal's structure and ground state.", "The gap in r²SCAN+rVV10 is typically 20 to 30% too narrow, by our tests."], "structure": {"cell": {"a": 5.266, "c": 8.946}, "sites": [["Tl", "1a", 0, 0, 0], ["As", "4h", "1/3", "2/3", 0.2944], ["O", "6i", 0.5, 0, 0.1857], ["Br", "1b", 0, 0, 0.5]], "relaxed_in": "r²SCAN+rVV10", "starting_structure": "a calculated one, made by putting other elements into a structure from the Materials Project or the Crystallography Open Database and relaxing it with the learned potential PET-OMat"}, "values": {"filled_shells": {"Tl 6s": {"electrons_per_atom": 2.0, "centre_eV": -2.79, "lower_mark_eV": -4.9, "upper_mark_eV": -1.1}, "Tl 6p": {"electrons_per_atom": 0.5, "centre_eV": -2.83, "lower_mark_eV": -5.4, "upper_mark_eV": -0.9}, "As 4s": {"electrons_per_atom": 1.4, "centre_eV": -7.47, "lower_mark_eV": -11.5, "upper_mark_eV": -0.8}, "As 4p": {"electrons_per_atom": 1.7, "centre_eV": -4.43, "lower_mark_eV": -6.8, "upper_mark_eV": -1.1}, "O 2p": {"electrons_per_atom": 4.8, "centre_eV": -3.92, "lower_mark_eV": -7.9, "upper_mark_eV": -1.4}, "Br 4p": {"electrons_per_atom": 5.6, "centre_eV": -1.2, "lower_mark_eV": -2.4, "upper_mark_eV": -0.3}}, "shares_within_0.3_eV_of_the_valence_band_top_percent": {"Br 4p": 54, "O 2p": 22, "As 4s": 13, "As 4p": 9, "Tl 6p": 1, "the rest": 1}, "shares_within_0.3_eV_of_the_conduction_band_bottom_percent": {"As 4p": 56, "O 2p": 21, "As 4s": 2, "Tl 6p": 1, "Br 4p": 1, "the rest": 18}, "shares_of_the_highest_filled_state_percent": {"Br 4p": 57, "O 2p": 19, "As 4s": 13, "As 4p": 9, "the rest": 1}, "shares_of_the_lowest_empty_state_percent": {"As 4p": 55, "O 2p": 27, "the rest": 17}}, "ground_state": {"method": "r²SCAN+rVV10", "program": "our DFT code", "energy_above_hull_meV_per_atom": 0, "magnetic_order": "none"}, "run_times": {"this_property": ["Our DFT code, r²SCAN+rVV10 single point with density of states (12 atoms, 108 k-points, 1,008-point k-mesh for the density of states): 12 s on 16 vCPUs (AMD EPYC)."]}}